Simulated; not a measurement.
{"formula": "LaY2Pt9", "space_group": "R-3m", "property": "relaxed structure and formation energy", "method": {"name": "r²SCAN", "program": "our DFT code", "known_error": "On alloys and other crystals with few anions or none in our tests, it missed measured formation enthalpies by 0.05 eV per atom and volumes by 1.5% on average. Its competing phases and elements may have used any of our builds. Put on one zero, their energies agreed within 0.13 meV per atom in nine of ten, but about one magnetic run in fifty ended in another state."}, "notes": ["A learned potential took the relaxation's first steps, and DFT finished it. No distortion of lower symmetry was looked for, except any that an order of spins or orbitals brings, so the crystal may be unstable against one.", "The values with spin–orbit coupling rest on a further run, with no atom moved. All the others leave it out. In our tests on six compounds, our DFT code and VASP differed by 0.01 eV per atom on average in the coupling's effect on the formation energy.", "The hull is built from a list of measured and predicted phases of these elements, in the same method. Most of those were relaxed by a learned potential and then loosely by DFT, which in a few left the potential's cell as it was.", "In our tests the cohesive energies of 22 transition metals missed by 0.4 eV per atom on average, and a compound carries its elements' errors in proportion.", "The states at the Fermi level are averaged over about 0.1 eV.", "A label such as Pt1 counts that element's sites, in the structure's order.", "The formation energy is relative to double hcp La, hcp Y (ferromagnetic in r²SCAN, unlike the real metal; the moments lower that metal by about 40 meV per Y atom) and fcc Pt.", "Our list of phases has no other structure of this formula, so none was compared."], "values": {"formation_energy_eV_per_atom": -1.033, "energy_above_hull_meV_per_atom": 13, "cohesive_energy_eV_per_atom": 6.31, "band_gap_eV": 0.0, "states_at_fermi_level_per_eV_per_atom": 0.76, "unenhanced_sommerfeld_coefficient_mJ_per_K2_per_mol_of_atoms": 1.79, "density_g_per_cm3": 15.4, "volume_Å3_per_atom": 18.62, "magnetic_order": "none", "formation_energy_with_spin_orbit_eV_per_atom": -1.009, "band_gap_with_spin_orbit_eV": 0.0, "states_at_fermi_level_with_spin_orbit_per_eV_per_atom": 0.74, "dimensions_of_bonding": 3, "is_polar": false, "nearest_neighbours_Å": {"Pt–Pt": 2.66, "Y–Pt": 3.07, "La–Pt": 3.12}, "neighbours": {"La": "18 Pt (6 at 3.12 and 12 at 3.53 Å) and 2 Y at 3.72 Å", "Y": "12 Pt (6 at 3.07, 3 at 3.20 and 3 at 3.21 Å), 3 Y at 3.41 Å and 1 La at 3.72 Å", "Pt1": "6 Pt at 2.66 Å and 6 Y at 3.20 Å [icosahedron]", "Pt2": "9 Pt (3 at 2.74, 3 at 2.78 and 3 at 3.12 Å) and 3 La at 3.12 Å", "Pt3": "7 Pt at 2.66 to 2.78 Å, 3 Y (2 at 3.07 and 1 at 3.21 Å) and 2 La at 3.53 Å [icosahedron]"}, "lowest_mixture_of_other_formulas": [{"formula": "YPt3", "space_group": "Pm-3m", "share_of_atoms": 0.667, "formation_energy_eV_per_atom": -1.057, "structure_is_from": "the Materials Project"}, {"formula": "La2Pt7", "space_group": "R-3m", "share_of_atoms": 0.221, "formation_energy_eV_per_atom": -0.962, "structure_is_by_analogy": true}, {"formula": "La7Pt16", "space_group": "I-42m", "share_of_atoms": 0.113, "formation_energy_eV_per_atom": -1.148, "structure_is_by_analogy": true}], "energy_above_that_mixture_meV_per_atom": 13}, "structure": {"cell": {"a": 5.412, "c": 26.425}, "sites": [["La", "3a", 0, 0, 0], ["Y", "6c", 0, 0, 0.1406], ["Pt", "3b", 0, 0, 0.5], ["Pt", "6c", 0, 0, 0.3329], ["Pt", "18h", 0.1642, 0.8358, 0.2474]], "relaxed_in": "r²SCAN", "before_relaxation": {"source": "a calculated one from the Alexandria database", "space_group": "R-3m", "cell": {"a": 5.452, "c": 26.572}, "sites": [["La", "3a", 0, 0, 0], ["Y", "6c", 0, 0, 0.1404], ["Pt", "3b", 0, 0, 0.5], ["Pt", "6c", 0, 0, 0.3329], ["Pt", "18h", 0.1643, 0.8357, 0.2474]]}}, "notes_on_the_results": {"notes": ["The relaxed crystal is itself among the listed phases, one from Alexandria.", "No lower state came from starting with parallel or opposed spins."]}, "run_times": {"relaxation_and_ground_state": ["The learned potential PET-MAD, first guess at the structure, which DFT may not use (12 atoms): 13 s on 4 vCPUs (AMD EPYC).", "Our DFT code, r²SCAN single point, 18 runs (12 atoms): from 13 s (196 k-points, light settings) to 38 s (196 k-points, spin-polarised, light settings) on 4 vCPUs (AMD EPYC), summing to 7.7 min.", "Our DFT code, r²SCAN single point, 3 runs (12 atoms, 196 k-points, spin-polarised, light settings): 19 to 33 s each on 16 vCPUs (AMD EPYC), summing to 72 s.", "Our DFT code, r²SCAN relaxation, 2 runs (12 atoms): 10 s (196 k-points, 5 steps) and 12 s (500 k-points, 3 steps) on 16 vCPUs (AMD EPYC).", "Our DFT code, r²SCAN single point with band energies (12 atoms, 242 k-points, bands at 98 k-points): 13 s on 16 vCPUs (AMD EPYC).", "Our DFT code, r²SCAN single point with density of states (12 atoms, 108 k-points, 864-point k-mesh for the density of states): 10 s on 16 vCPUs (AMD EPYC).", "Our DFT code, r²SCAN+SOC single point with density of states (12 atoms, 108 k-points, 864-point k-mesh for the density of states): 27 s on 16 vCPUs (AMD EPYC).", "Together these used 70 vCPU-minutes."]}}